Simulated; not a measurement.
{"formula": "KSr2Cr2F11", "space_group": "I4/mmm", "property": "altermagnetism and spin splitting", "method": {"name": "r²SCAN+U (U = 1 eV on Cr)", "program": "dft", "known_error": "Its classing of a given order agreed with a second analysis for all 137 antiferromagnets in our tests, so it is as sure as the calculated order and structure."}, "notes": ["These values belong to the calculated collinear order, which may well not be the real one, and another order would have others.", "The remaining notes are on the crystal's structure and ground state.", "In our tests on five chlorides and bromides, the gap in r²SCAN with a U was up to 1.5 eV too narrow. We have tested no fluoride, whose gap may be several eV too narrow.", "r²SCAN+U can choose the wrong magnetic order, or give one to a crystal that really has none."], "values": {"is_altermagnet": false, "largest_spin_moment_within_a_sphere_μB": 2.37}, "structure": {"cell": {"a": 5.675, "c": 14.97}, "sites": [["K", "2a", 0, 0, 0], ["Sr", "4d", 0, 0.5, 0.25], ["Cr", "4e", 0, 0, 0.3737], ["F", "2b", 0, 0, 0.5], ["F", "4e", 0, 0, 0.2482], ["F", "16m", 0.2365, 0.2365, 0.364]], "relaxed_in": "r²SCAN+U (U = 1 eV on Cr)", "starting_structure": "a calculated one, made by putting other elements into a structure from the Materials Project or the Crystallography Open Database and relaxing it with the learned potential PET-OMat"}, "ground_state": {"method": "r²SCAN+U", "program": "dft", "energy_above_hull_meV_per_atom": 24, "magnetic_order": "antiferromagnetic"}, "notes_on_the_results": {"notes": ["In the calculated order, spins are opposed in all of the Cr–Cr pairs at 3.78 Å and in all at 5.46 Å. The real crystal's pattern can be another.", "It isn't an altermagnet, since an inversion takes one spin's atoms to the other's, which makes the two spins' bands the same at every k-point. None of the orders that were searched is one."]}}